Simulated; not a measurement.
{"formula": "HfTiNi4Al2", "space_group": "P-6m2", "property": "electric field gradients and quadrupole couplings", "method": {"name": "r²SCAN", "program": "our DFT code", "known_error": "In our tests on 74 crystals, 83 quadrupole couplings of various elements lay typically 10% from the measured ones, and within 25% four times in five, though small ones can be far off."}, "notes": ["The gradients are for atoms at rest. Vzz is the tensor's principal value of largest size. A coupling is the size of eQVzz/h, for the isotope's tabulated quadrupole moment Q (Stone, IAEA, INDC(NDS)-0833, 2021). A site's number counts its element's sites in the structure's order.", "Spin–orbit coupling is left out, which can move the gradients at and beside Hf. In our tests it moved some heavy elements' by next to nothing, and Bi's in Bi₂Se₃ by over half."], "caution": "Some of these results are doubtful; see the notes after them.", "structure": {"cell": {"a": 4.022, "c": 7.78}, "sites": [["Hf", "1a", 0, 0, 0], ["Ti", "1d", "1/3", "2/3", 0.5], ["Ni", "2g", 0, 0, 0.3415], ["Ni", "2h", "1/3", "2/3", 0.1711], ["Al", "2i", "2/3", "1/3", 0.2646]], "relaxed_in": "r²SCAN", "starting_structure": "a calculated one from the Open Quantum Materials Database"}, "values": {"sites": {"Hf": {"Vzz_1e21_V_per_m2": -17.6, "asymmetry": 0.0, "isotope": "177Hf", "quadrupole_coupling_size_MHz": 1435, "highest_NQR_line_MHz": 307}, "Ti": {"Vzz_1e21_V_per_m2": -4.66, "asymmetry": 0.0, "isotope": "49Ti", "quadrupole_coupling_size_MHz": 27.8, "highest_NQR_line_MHz": 5.97}, "Ni1": {"Vzz_1e21_V_per_m2": -2.99, "asymmetry": 0.0, "isotope": "61Ni", "quadrupole_coupling_size_MHz": 11.7, "highest_NQR_line_MHz": 5.86}, "Ni2": {"Vzz_1e21_V_per_m2": -2.99, "asymmetry": 0.0, "isotope": "61Ni", "quadrupole_coupling_size_MHz": 11.7, "highest_NQR_line_MHz": 5.85}, "Al": {"Vzz_1e21_V_per_m2": 4.17, "asymmetry": 0.0, "Vzz_axis": "along c", "isotope": "27Al", "quadrupole_coupling_size_MHz": 14.8, "highest_NQR_line_MHz": 4.43}}}, "ground_state": {"method": "r²SCAN", "program": "our DFT code", "energy_above_hull_meV_per_atom": 35, "magnetic_order": "none"}, "notes_on_the_results": {"notes": ["By Löwdin's projections, Al's p orbital along the axis of Vzz holds 0.78 electrons, and the two across it 0.96 each on average. These counts move charge from anions to cations, so they compare only between sites with like neighbours, and to about 0.03 electron. In our tests an imbalance of under 0.2 electron followed the gradient poorly.", "The gradient at Ni1 and Ni2 is less sure than the known error says. In our repeats of gradients over 0.3 × 10²¹ V/m² that passed our other checks, our DFT code's and VASP's sizes differed by over a quarter at 17 of 48 sites of Ni and 12 of 44 of Ir, against 4% of all others.", "At Hf, Ti, Ni1 and Ni2, a coarser mesh of k-points may change the gradient by up to a quarter, or by 0.04 × 10²¹ V/m² where it is small."]}, "run_times": {"this_property": ["Our DFT code, r²SCAN single point with electric field gradients (8 atoms, 4,400 k-points): 20 s on 16 vCPUs (AMD EPYC).", "Our DFT code, r²SCAN single point with electric field gradients (8 atoms, 2,048 k-points): 1.7 min on 4 vCPUs (Intel Xeon).", "Our DFT code, r²SCAN single point (8 atoms, 1,008 k-points): 63 s on 4 vCPUs (Intel Xeon).", "Together these used 16 vCPU-minutes."]}}